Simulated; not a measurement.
{"formula": "MgCoO2", "space_group": "P2_1/m", "property": "band gap", "method": {"name": "HSE06, without phonons or spin–orbit coupling", "program": "dft", "known_error": "In our tests on 44 magnetic insulators of 3d metals, HSE06 missed the measured gap, mostly an edge of absorption, by 0.7 eV on average, and was usually too wide."}, "notes": ["Whether the gap is direct is judged in the zone of the magnetic cell, which is twice as large as the crystal's primitive cell and folds its bands.", "Excitations within a partly filled d shell can absorb light far below this gap.", "The remaining notes are on the crystal's structure and ground state.", "r²SCAN+U can choose the wrong magnetic order, or give one to a crystal that really has none."], "structure": {"cell": {"a": 7.312, "b": 2.997, "c": 7.345, "beta": 109.43}, "sites": [["Mg", "2e", 0.0616, 0.25, 0.1891], ["Mg", "2e", 0.8117, 0.25, 0.4344], ["Co", "2e", 0.3124, 0.25, 0.94], ["Co", "2e", 0.5637, 0.25, 0.6857], ["O", "2e", 0.0603, 0.25, 0.685], ["O", "2e", 0.3072, 0.25, 0.439], ["O", "2e", 0.5646, 0.25, 0.1895], ["O", "2e", 0.8178, 0.25, 0.936]], "relaxed_in": "r²SCAN+U (U = 2.3 eV on Co)", "starting_structure": "a calculated one from the Materials Project"}, "values": {"band_gap_eV": 4.02, "gap_type": "indirect, but nearly direct", "least_direct_gap_eV": 4.04, "sizes_of_the_largest_moments_within_atomic_spheres_μB": {"Co": 2.62, "O": 0.12}}, "ground_state": {"method": "r²SCAN+U", "program": "dft", "energy_above_hull_meV_per_atom": 4, "band_gap_eV": 2.97, "magnetic_order": "antiferromagnetic"}, "run_times": {"this_property": ["HSE06 single point with band energies (32 atoms, 30 k-points, bands at 8 k-points, spin-polarised): 78 s on 16 vCPUs (AMD EPYC 9R45)."]}}